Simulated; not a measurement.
{"formula": "Ba3MoO6", "space_group": "C2/m", "property": "surface energy and band edges", "of": {"face": "(0 0 1)", "termination": "half a plane of Ba, with O at 1.05 Å beneath it as cut"}, "method": {"name": "r²SCAN on a slab", "program": "dft"}, "notes": ["The cut leaves half of one plane on each side, and a face that ends in a whole plane can have very different values.", "The cut breaks 15.6 Ba–O (2.58 to 2.72 Å) bonds per nm², for the two new faces together.", "The slab is bare and stoichiometric. A learned potential (PET-OMat) chose its cut and starting positions, from which r²SCAN relaxed it, with its middle held.", "The remaining notes are on the crystal's structure and ground state.", "The gap in r²SCAN is typically 20 to 30% too narrow, by our tests."], "caution": "Some of these results are doubtful; see the notes after them.", "structure": {"cell": {"a": 10.503, "b": 6.09, "c": 6.315, "beta": 123.38}, "sites": [["Ba", "2a", 0, 0, 0], ["Ba", "4i", 0.243, 0, 0.7273], ["Mo", "2d", 0, 0.5, 0.5], ["O", "4i", 0.2956, 0, 0.1995], ["O", "8j", 0.0588, 0.277, 0.3523]], "relaxed_in": "r²SCAN", "starting_structure": "a calculated one from the Alexandria database", "slab": {"atoms": 60, "thickness_A": 15.8, "surface_cell": {"a": 6.07, "b": 10.54, "gamma": 90.2}}}, "values": {"surface_energy_J_per_m2": null, "ionisation_energy_eV": null, "electron_affinity_eV": null}, "ground_state": {"method": "r²SCAN", "program": "dft", "energy_above_hull_meV_per_atom": 26, "magnetic_order": "none"}, "notes_on_the_results": {"notes": ["More than 3.5 Å below the face, neighbouring atoms move 0.7 Å against each other as the slab relaxes, so it may no longer be a piece of this crystal. So its figures are unreliable, and none is given as a value."], "on_the_method": {"known_error": "None applies, since it gives no value."}}, "run_times": {"this_property": ["The learned potential PET-OMat, first guess at the structure, which DFT may not use (10 atoms): 8 s on 4 vCPUs (Intel Xeon).", "The learned potential PET-OMat, screening and relaxations of candidate slabs, 4 runs (at most 128 atoms): from 1.8 min (1 face) to 6.9 min (13 faces) on 16 vCPUs (Intel Xeon), summing to 14 min.", "r²SCAN single point, 10 runs: from 17 s (30 atoms, 16 k-points, cell with vacuum) to 5.9 min (80 atoms, 54 k-points, cell with vacuum) on 16 vCPUs (AMD EPYC), summing to 11 min.", "r²SCAN single point, 5 runs: from 8 s (10 atoms, 96 k-points) to 21 s (30 atoms, 4 k-points, cell with vacuum) on 4 vCPUs (AMD EPYC), summing to 70 s.", "r²SCAN relaxation in a fixed cell, 5 runs (cell with vacuum): from 18 s (30 atoms, 9 k-points, 7 steps) to 43 s (50 atoms, 9 k-points, 10 steps) on 16 vCPUs (AMD EPYC), summing to 2.7 min.", "r²SCAN single point with band energies, 2 runs (50 atoms, 16 k-points, bands at 20 k-points, cell with vacuum): 55 to 60 s each on 16 vCPUs (AMD EPYC).", "r²SCAN single point with band energies, 2 runs (10 atoms, bands at 1 k-point): 5 s (48 k-points) and 6 s (60 k-points) on 4 vCPUs (AMD EPYC).", "HSE06 single point with band energies (10 atoms, 60 k-points, bands at 5 k-points): 18 s on 16 vCPUs (AMD EPYC).", "HSE06 single point, 2 runs (30 atoms, 4 k-points, cell with vacuum): 3.1 to 4.1 min each on 16 vCPUs (AMD EPYC).", "Together these used 10 vCPU-hours.", "These runs were for 4 cuts of its faces together."]}}